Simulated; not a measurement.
{"formula": "MgCu8Ga3", "space_group": "P3m1", "property": "orbital make-up of the electronic states", "method": {"name": "r²SCAN, with Löwdin's projections of the states", "program": "our DFT code", "known_error": "In our tests on 61 crystals, our DFT code and VASP agreed within 0.05 eV on a centre and 1 point on a share nine times in ten, but another choice of orbitals often changes a share by 10 to 60% of itself, and typically moves a centre by 0.1 eV, or by 0.3 for an early metal's d and 0.7 for a metal's p."}, "notes": ["Our DFT code projects the states on free atoms' orbitals, made orthogonal by Löwdin's method, and our own script averages over energy, so counts and shares are approximate.", "A shell's centre is the mean energy of the middle 80% of its filled states, over all its element's atoms, and its marks are the means around their 10% and 90% points. Its count includes its share of the bonds, so a formally empty shell has one too.", "Energies are from the Fermi level, and states are counted down to −12 eV, or −17 for Ga 4s and Ga 4p. A shell may have gaps between its marks, so its centre is a mean and needn't be a level. Weight in a distant band can pull a mark far out, and the centre too.", "Densities of states are of both spins, and are converged to about 5%, except beside narrow peaks and in dips. Those at the Fermi level are averaged over about 0.1 eV, so beside a steep edge they take in its tail.", "The rest of the states lies in shells that aren't named, such as most elements' outer s, or in no orbital, as between the atoms. Most metals' empty p shells aren't projected on, so their neighbours' counts and shares take in part of that weight."], "values": {"filled_shells": {"Cu 3d": {"electrons_per_atom": 9.8, "centre_eV": -3.18, "lower_mark_eV": -4.6, "upper_mark_eV": -1.9}, "Ga 4s": {"electrons_per_atom": 1.3, "centre_eV": -6.35, "lower_mark_eV": -9.6, "upper_mark_eV": -1.3}, "Ga 4p": {"electrons_per_atom": 2.7, "centre_eV": -3.75, "lower_mark_eV": -7.7, "upper_mark_eV": -0.5}}, "states_at_the_fermi_level_per_eV_per_atom": 0.26, "mean_states_per_eV_per_atom_in_ranges_from_the_fermi_level": {"−1.5 to 0 eV": 0.41, "−0.3 to 0 eV": 0.32, "0 to 0.3 eV": 0.2, "0 to 1.5 eV": 0.23}, "shares_at_the_fermi_level_percent": {"Ga 4p": 38, "Cu 3d": 23, "Ga 4s": 8, "the rest": 30}, "states_at_the_fermi_level_per_eV_per_atom_of_its_element": {"Cu 3d": 0.089, "Ga 4s": 0.085, "Ga 4p": 0.39}}, "structure": {"cell": {"a": 4.898, "c": 7.62}, "sites": [["Mg", "1a", 0, 0, 0], ["Cu", "1b", "1/3", "2/3", 0.0655], ["Cu", "1b", "1/3", "2/3", 0.5654], ["Cu", "3d", 0.1626, 0.8374, 0.3177], ["Cu", "3d", 0.5039, 0.4961, 0.812], ["Ga", "1a", 0, 0, 0.6208], ["Ga", "1c", "2/3", "1/3", 0.1232], ["Ga", "1c", "2/3", "1/3", 0.5036]], "relaxed_in": "r²SCAN", "starting_structure": "a calculated one from the Alexandria database"}, "ground_state": {"method": "r²SCAN", "program": "our DFT code", "energy_above_hull_meV_per_atom": 118, "magnetic_order": "none"}, "notes_on_the_results": {"notes": ["Within 1.5 eV of the Fermi level the density of states, per eV and atom and averaged over about 0.1 eV, is highest (0.56) at the lower end of that range. Within 1.5 eV of the Fermi level it is lowest (0.18) at +0.15 eV."]}, "run_times": {"this_property": ["Our DFT code, r²SCAN single point with density of states (12 atoms, 405 k-points, 2,304-point k-mesh for the density of states): 56 s on 16 vCPUs (Intel Xeon)."]}}